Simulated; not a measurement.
{"formula": "ScFeIn5", "space_group": "P4/mmm", "property": "electric field gradients and quadrupole couplings", "method": {"name": "r²SCAN", "program": "dft", "known_error": "In our tests on 74 crystals, none a known magnet or with a U, 83 quadrupole couplings lay typically 10% from the measured ones, but small ones can be far off, and in four salts with nearly degenerate d orbitals Fe's Mössbauer splittings were mostly 1.6 to 3 times too large."}, "notes": ["The gradients are for atoms at rest. Vzz is the tensor's principal value of largest size. A coupling is the size of eQVzz/h, for the isotope's tabulated quadrupole moment Q (Stone, IAEA, INDC(NDS)-0833, 2021). A site's number counts its element's sites in the structure's order.", "Spin–orbit coupling is left out, which can move the gradients at and beside In. In our tests it moved some heavy elements' by next to nothing, and Bi's in Bi₂Se₃ by over half.", "The gradients are those of the magnetic state, whose order, uneven filling of the orbitals or slight distortion can give a site a gradient or an asymmetry that the structure's symmetry forbids. Where it makes a site's atoms differ, the largest is given. An NQR line leaves out the hyperfine field of that order, which would split it.", "The remaining notes are on the crystal's structure and ground state.", "r²SCAN puts the magnetic metals Cr, Fe and Co too low in energy beside many of their compounds, so one that has been made can seem unstable, most of all where that element is among its competing phases.", "r²SCAN can give a metal moments that are too large, or that the real one lacks, and can choose the wrong order."], "caution": "Some of these results are doubtful; see the notes after them.", "structure": {"cell": {"a": 4.543, "c": 7.379}, "sites": [["Sc", "1a", 0, 0, 0], ["Fe", "1b", 0, 0, 0.5], ["In", "1c", 0.5, 0.5, 0], ["In", "4i", 0, 0.5, 0.298]], "relaxed_in": "r²SCAN", "starting_structure": "a calculated one from the Alexandria database"}, "values": {"sites": {"Sc": {"Vzz_1e21_V_per_m2": -0.55, "asymmetry": 0.0, "isotope": "45Sc", "quadrupole_coupling_size_MHz": 2.9, "highest_NQR_line_MHz": 0.622}, "Fe": {"Vzz_1e21_V_per_m2": 1.52, "asymmetry": 0.0}, "In1": {"Vzz_1e21_V_per_m2": 9.38, "asymmetry": 0.0, "Vzz_axis": "along c", "isotope": "115In", "quadrupole_coupling_size_MHz": 175, "highest_NQR_line_MHz": 29.2}, "In2": {"Vzz_1e21_V_per_m2": 16.4, "asymmetry": 0.47, "Vzz_axis": "at right angles to c", "isotope": "115In", "quadrupole_coupling_size_MHz": 307, "highest_NQR_line_MHz": 50.2}}}, "ground_state": {"method": "r²SCAN", "program": "dft", "energy_above_hull_meV_per_atom": 43, "magnetic_order": "antiferromagnetic"}, "notes_on_the_results": {"notes": ["By Löwdin's projections, In1's p orbital along the axis of Vzz holds 0.62 electrons, and the two across it 0.77 each on average; In2's p orbital along the axis of Vzz holds 0.57 electrons, and the two across it 0.80 each on average. These counts move charge from anions to cations, so they compare only between sites with like neighbours, and to about 0.03 electron. In our tests such counts followed large changes of a gradient, but not always those of about 10%.", "At Sc and Fe, a coarser mesh of k-points may change the gradient by up to a quarter, or by 0.04 × 10²¹ V/m² where it is small."]}, "run_times": {"this_property": ["r²SCAN single point with electric field gradients, 2 runs (14 atoms, spin-polarised): 19 s (600 k-points) and 22 s (288 k-points) on 16 vCPUs (AMD EPYC).", "r²SCAN single point (14 atoms, 288 k-points, spin-polarised): 22 s on 16 vCPUs (AMD EPYC).", "Together these used 17 vCPU-minutes."]}}